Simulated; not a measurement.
{"formula": "La8RuRh2Pt", "space_group": "P2/m", "property": "orbital make-up of the electronic states", "method": {"name": "r²SCAN, with Löwdin's projections of the states", "program": "our DFT code", "known_error": "In our tests on 61 crystals, our DFT code and VASP agreed within 0.05 eV on a centre and 1 point on a share nine times in ten, but another choice of orbitals often changes a share by 10 to 60% of itself, and typically moves a centre by 0.1 eV, or by 0.3 for an early metal's d and 0.7 for a metal's p."}, "notes": ["Our DFT code projects the states on free atoms' orbitals, made orthogonal by Löwdin's method, and our own script averages over energy, so counts and shares are approximate.", "A shell's centre is the mean energy of the middle 80% of its filled states, over all its element's atoms, and its marks are the means around their 10% and 90% points. Its count includes its share of the bonds, so a formally empty shell has one too.", "Energies are from the Fermi level, and states are counted down to −12 eV, or −17 for La 5d. A shell may have gaps between its marks, so its centre is a mean and needn't be a level. Weight in a distant band can pull a mark far out, and the centre too.", "Densities of states are of both spins, and are converged to about 5%, except beside narrow peaks and in dips. Those at the Fermi level are averaged over about 0.1 eV, so beside a steep edge they take in its tail.", "The rest of the states lies in shells that aren't named, such as most elements' outer s, or in no orbital, as between the atoms. Most metals' empty p shells aren't projected on, so their neighbours' counts and shares take in part of that weight.", "The d shell of La is wide enough to take in part of the neighbours' states, so its weight in the filled states and at the Fermi level can be too high.", "The f shell of La is empty in the free atom, so its count is mixed in from other states, and its weight in the filled states and at the Fermi level depends much on the projection.", "These states are calculated without spin–orbit coupling, which would split Pt 5d."], "structure": {"cell": {"a": 6.802, "b": 8.594, "c": 6.838, "beta": 90.04}, "sites": [["La", "2m", 0.2758, 0, 0.6705], ["La", "2n", 0.2831, 0.5, 0.663], ["La", "4o", 0.2205, 0.2405, 0.1686], ["Ru", "1a", 0, 0, 0], ["Rh", "2l", 0.5, 0.2501, 0.5], ["Pt", "1b", 0, 0.5, 0]], "relaxed_in": "r²SCAN", "starting_structure": "a calculated one from the Alexandria database"}, "values": {"filled_shells": {"La 5d": {"electrons_per_atom": 2.0, "centre_eV": -1.85, "lower_mark_eV": -3.7, "upper_mark_eV": -0.3}, "La 4f": {"electrons_per_atom": 0.2, "centre_eV": -2.14, "lower_mark_eV": -3.6, "upper_mark_eV": -0.2}, "Ru 4d": {"electrons_per_atom": 7.4, "centre_eV": -2.24, "lower_mark_eV": -2.9, "upper_mark_eV": -1.6}, "Rh 4d": {"electrons_per_atom": 8.3, "centre_eV": -2.93, "lower_mark_eV": -3.3, "upper_mark_eV": -2.3}, "Pt 5d": {"electrons_per_atom": 8.8, "centre_eV": -4.04, "lower_mark_eV": -4.2, "upper_mark_eV": -3.5}}, "states_at_the_fermi_level_per_eV_per_atom": 0.87, "mean_states_per_eV_per_atom_in_ranges_from_the_fermi_level": {"−1.5 to 0 eV": 0.66, "−0.3 to 0 eV": 0.75, "0 to 0.3 eV": 1.11, "0 to 1.5 eV": 1.51}, "shares_at_the_fermi_level_percent": {"La 5d": 72, "La 4f": 7, "Rh 4d": 3, "Ru 4d": 2, "Pt 5d": 1, "the rest": 16}, "states_at_the_fermi_level_per_eV_per_atom_of_its_element": {"La 5d": 0.94, "La 4f": 0.091, "Ru 4d": 0.16, "Rh 4d": 0.14, "Pt 5d": 0.076}}, "ground_state": {"method": "r²SCAN", "program": "our DFT code", "energy_above_hull_meV_per_atom": 38, "magnetic_order": "none"}, "notes_on_the_results": {"notes": ["Within 1.5 eV of the Fermi level the density of states, per eV and atom and averaged over about 0.1 eV, is highest (1.91) at +0.90 eV. Within 1.5 eV of the Fermi level it is lowest (0.32) at −0.60 eV."]}, "run_times": {"this_property": ["Our DFT code, r²SCAN single point with density of states (12 atoms, 100 k-points, 800-point k-mesh for the density of states): 72 s on 16 vCPUs (AMD EPYC)."]}}